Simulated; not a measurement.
{"formula": "Li3InBr6", "space_group": "C2/c", "property": "orbital make-up of the electronic states", "method": {"name": "r²SCAN+rVV10, with Löwdin's projections of the states", "program": "our DFT code", "known_error": "In our tests on 61 crystals, our DFT code and VASP agreed within 0.05 eV on a centre and 1 point on a share nine times in ten, but another choice of orbitals often changes a share by 10 to 60% of itself, and typically moves a centre by 0.1 eV, or by 0.3 for an early metal's d and 0.7 for a metal's p."}, "notes": ["Our DFT code projects the states on free atoms' orbitals, made orthogonal by Löwdin's method, and our own script averages over energy, so counts and shares are approximate.", "A shell's centre is the mean energy of the middle 80% of its filled states, over all its element's atoms, and its marks are the means around their 10% and 90% points. Its count includes its share of the bonds, so a formally empty shell has one too.", "Energies are from the valence-band top, and states are counted down to −17 eV. A shell may have gaps between its marks, so its centre is a mean and needn't be a level. Weight in a distant band can pull a mark far out, and the centre too.", "The shares of the highest filled and the lowest empty state are means over any states that are degenerate with them. Those within 0.3 eV can differ, since a flatter band nearby can outweigh that state.", "The rest of the states lies in shells that aren't named, such as most elements' outer s, or in no orbital, as between the atoms. Most metals' empty p shells aren't projected on, so their neighbours' counts and shares take in part of that weight.", "These states are calculated without spin–orbit coupling, which would split Br 4p and In 5p.", "The remaining notes are on the crystal's structure and ground state.", "The gap of a halide in r²SCAN+rVV10 is typically 25 to 35% too narrow, by our tests."], "values": {"filled_shells": {"In 5s": {"electrons_per_atom": 0.9, "centre_eV": -5.4, "lower_mark_eV": -12.7, "upper_mark_eV": -4.6}, "In 5p": {"electrons_per_atom": 1.5, "centre_eV": null, "lower_mark_eV": null, "upper_mark_eV": -1.8}, "Br 4p": {"electrons_per_atom": 5.5, "centre_eV": -1.34, "lower_mark_eV": -3.0, "upper_mark_eV": -0.3}}, "shares_within_0.3_eV_of_the_valence_band_top_percent": {"Br 4p": 99, "the rest": 1}, "shares_within_0.3_eV_of_the_conduction_band_bottom_percent": {"In 5s": 48, "Br 4p": 41, "the rest": 11}, "shares_of_the_highest_filled_state_percent": {"Br 4p": 100}, "shares_of_the_lowest_empty_state_percent": {"In 5s": 42, "Br 4p": 35, "the rest": 23}}, "structure": {"cell": {"a": 6.699, "b": 11.599, "c": 12.857, "beta": 100.45}, "sites": [["Li", "4e", 0, 0.5905, 0.25], ["Li", "8f", 0.2395, 0.4202, 0.4995], ["In", "4c", 0.25, 0.25, 0], ["Br", "8f", 0.1193, 0.2525, 0.6204], ["Br", "8f", 0.1278, 0.4162, 0.1232], ["Br", "8f", 0.1336, 0.0852, 0.1219]], "relaxed_in": "r²SCAN+rVV10", "starting_structure": "a calculated one from the Materials Project"}, "ground_state": {"method": "r²SCAN+rVV10", "program": "our DFT code", "energy_above_hull_meV_per_atom": 3, "magnetic_order": "none"}, "notes_on_the_results": {"notes": ["Part of In 5p lies far down, among the s bands, which pull its lower mark down to −13.7 eV, and can pull its centre too, which comes out at −6.14 eV, so neither is given as a value."]}, "run_times": {"this_property": ["Our DFT code, r²SCAN+rVV10 single point with density of states (20 atoms, 75 k-points, 500-point k-mesh for the density of states): 35 s on 16 vCPUs (AMD EPYC)."]}}